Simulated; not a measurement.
{"formula": "Mn5As4", "space_group": "Cmc2_1", "property": "orbital make-up of the electronic states", "method": {"name": "r²SCAN, with Löwdin's projections of the states", "program": "our DFT code", "known_error": "In our tests on 61 crystals, our DFT code and VASP agreed within 0.05 eV on a centre and 1 point on a share nine times in ten, but another choice of orbitals often changes a share by 10 to 60% of itself, and typically moves a centre by 0.1 eV, or by 0.3 for an early metal's d and 0.7 for a metal's p."}, "notes": ["Our DFT code projects the states on free atoms' orbitals, made orthogonal by Löwdin's method, and our own script averages over energy, so counts and shares are approximate.", "A shell's centre is the mean energy of the middle 80% of its filled states, over all its element's atoms, and its marks are the means around their 10% and 90% points. Its count includes its share of the bonds, so a formally empty shell has one too.", "Energies are from the Fermi level, and states are counted down to −12 eV, or −17 for As 4s and As 4p. A shell may have gaps between its marks, so its centre is a mean and needn't be a level. Weight in a distant band can pull a mark far out, and the centre too.", "Densities of states are of both spins, and are converged to about 5%, except beside narrow peaks and in dips. Those at the Fermi level are averaged over about 0.1 eV, so beside a steep edge they take in its tail.", "The rest of the states lies in shells that aren't named, such as most elements' outer s, or in no orbital, as between the atoms. Most metals' empty p shells aren't projected on, so their neighbours' counts and shares take in part of that weight.", "The remaining notes are on the crystal's structure and ground state.", "r²SCAN can give a metal moments that are too large, or that the real one lacks, and can choose the wrong order.", "r²SCAN's large moments on Mn made several metals' volumes over 5% too large in our tests."], "caution": "The crystal's structure or ground state is in some doubt; see the notes after the results.", "structure": {"cell": {"a": 3.727, "b": 13.635, "c": 12.241}, "sites": [["Mn", "4a", 0, 0.0279, 0], ["Mn", "4a", 0, 0.1676, 0.4268], ["Mn", "4a", 0, 0.2299, 0.1235], ["Mn", "4a", 0, 0.3735, 0.2922], ["Mn", "4a", 0, 0.4327, 0.6808], ["As", "4a", 0, 0.0105, 0.2993], ["As", "4a", 0, 0.2652, 0.7797], ["As", "4a", 0, 0.3433, 0.5009], ["As", "4a", 0, 0.4078, 0.0646]], "relaxed_in": "r²SCAN", "starting_structure": "a calculated one from the Materials Project"}, "values": {"filled_shells": {"Mn 3d": {"electrons_per_atom": 5.5, "centre_eV": -3.26, "lower_mark_eV": -4.8, "upper_mark_eV": -1.3}, "As 4s": {"electrons_per_atom": 1.7, "centre_eV": -11.4, "lower_mark_eV": -12.4, "upper_mark_eV": -7.2}, "As 4p": {"electrons_per_atom": 4.2, "centre_eV": -3.46, "lower_mark_eV": -5.8, "upper_mark_eV": -0.9}}, "states_at_the_fermi_level_per_eV_per_atom": 0.35, "mean_states_per_eV_per_atom_in_ranges_from_the_fermi_level": {"−1.5 to 0 eV": 0.5, "−0.3 to 0 eV": 0.44, "0 to 0.3 eV": 0.24, "0 to 1.5 eV": 0.55}, "shares_at_the_fermi_level_percent": {"Mn 3d": 49, "As 4p": 39, "As 4s": 2, "the rest": 9}, "states_at_the_fermi_level_per_eV_per_atom_of_its_element": {"Mn 3d": 0.31, "As 4s": 0.017, "As 4p": 0.31}}, "ground_state": {"method": "r²SCAN", "program": "our DFT code", "energy_above_hull_meV_per_atom": 22, "magnetic_order": "ferrimagnetic"}, "notes_on_the_results": {"notes": ["Within 1.5 eV of the Fermi level the density of states, per eV and atom and averaged over about 0.1 eV, is highest (1.16) at +1.45 eV. Within 1.5 eV of the Fermi level it is lowest (0.22) at +0.40 eV.", "The remaining notes are on the crystal's structure and ground state.", "Learned potentials relaxed some other structures of this formula and put them higher, and DFT didn't calculate them, so one may still be lower."]}, "run_times": {"this_property": ["Our DFT code, r²SCAN single point with density of states (18 atoms, 300 k-points, 1,944-point k-mesh for the density of states, spin-polarised): 10 min on 16 vCPUs (AMD EPYC)."]}}